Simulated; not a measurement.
{"formula": "Al3Sn(BO3)4", "space_group": "R32", "property": "electronic permittivity and Born charges", "method": {"name": "HSE06 perturbation theory, with the ions held, on the structure from r²SCAN, in its magnetic order", "program": "dft", "known_error": "In our tests of HSE06 on 15 magnetic insulators, beside four in which it gave no value or didn't finish, the electronic permittivity was typically 6% from the measured one, and no crystal's mean error was much over 10%, except in two compounds of Eu, whose values were 20 and 51% too high."}, "notes": ["The indices and the reflectance, at normal incidence, hold well below the gap and above the vibrations, and the polarisability is by Clausius and Mossotti's relation. A single permittivity is a mean over directions, and the single index and the reflectance follow from the mean electronic permittivity. The principal indices are listed lowest first, and the birefringence is their spread.", "Tensors have x along a and y in the plane of a and b, and a Born tensor is that of the atom at its site's listed position, with a row for each direction of the field. An element's sites are numbered in the structure's order.", "The structure's stability wasn't tested in HSE06.", "The values leave out spin–orbit coupling.", "The remaining notes are on the crystal's structure and ground state.", "r²SCAN can choose the wrong magnetic order, or give one to a crystal that really has none."], "caution": "Some of these results are doubtful; see the notes after them.", "values": {"electronic_permittivity": 3.87, "refractive_index": 1.97, "principal_refractive_indices": [1.9, 1.999, 1.999], "birefringence": 0.099, "reflectance_below_the_gap": 0.106, "electronic_polarisability_Å3_per_formula_unit": 20.9, "electronic_permittivity_tensor": [[3.99, 0, 0], [0, 3.99, 0], [0, 0, 3.61]], "born_charges_e": [{"site": "Al", "mean": 3.27, "tensor": [[3.1, 0, 0], [0, 3.42, 0.28], [0, 0.17, 3.3]]}, {"site": "Sn", "mean": 4.34, "tensor": [[4.4, 0, 0], [0, 4.4, 0], [0, 0, 4.21]]}, {"site": "B1", "mean": 2.31, "tensor": [[2.86, 0, 0], [0, 2.86, 0], [0, 0, 1.2]]}, {"site": "B2", "mean": 2.27, "tensor": [[2.26, 0, 0], [0, 3.47, 0.22], [0, -0.41, 1.07]]}, {"site": "O1", "mean": -1.84, "tensor": [[-2.41, 0, 0], [0, -1.72, -0.1], [0, -0.05, -1.39]]}, {"site": "O2", "mean": -1.85, "tensor": [[-2.65, 0, 0], [0, -1.4, -0.25], [0, -0.18, -1.48]]}, {"site": "O3", "mean": -2.04, "tensor": [[-2.6, 0.24, -0.05], [0.32, -1.86, -0.63], [0.16, -0.62, -1.65]]}]}, "structure": {"cell": {"a": 9.305, "c": 7.185}, "sites": [["Al", "9d", 0.5569, 0, 0], ["Sn", "3a", 0, 0, 0], ["B", "3b", 0, 0, 0.5], ["B", "9e", 0.4446, 0, 0.5], ["O", "9e", 0.5918, 0, 0.5], ["O", "9e", 0.8515, 0, 0.5], ["O", "18f", 0.0335, 0.2185, 0.1867]], "relaxed_in": "r²SCAN", "starting_structure": "a calculated one from the Alexandria database"}, "ground_state": {"method": "r²SCAN", "program": "dft", "energy_above_hull_meV_per_atom": 56, "magnetic_order": "antiferromagnetic"}, "notes_on_the_results": {"notes": ["Where the gap without exact exchange is narrow or closed, as it is here, HSE06's electronic permittivity can be far off.", "The remaining notes are on the crystal's structure and ground state.", "In r²SCAN, a gap as narrow as this crystal's is often half the real one, or less.", "By the formula's charges, its Sn has a partly filled s shell, so in the real crystal those ions may split into two valences, and have no moments. In our tests the lowest forms of BaBiO₃, SrBiO₃ and BiO₂ had two Bi sites and no moments."]}, "run_times": {"this_property": ["HSE06 single point (80 atoms, 16 k-points, spin-polarised): 5.6 min on 16 vCPUs (Intel Xeon).", "HSE06 DFPT permittivity and Born charges with their ground state (80 atoms, 16 k-points, further k-points of its own for the field's response, spin-polarised): 36 min on 32 vCPUs (Intel Xeon).", "Together these used 21 vCPU-hours."]}}